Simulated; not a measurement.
{"formula": "Zn2GeS4", "space_group": "I-42m", "property": "large polarons", "method": {"name": "r²SCAN, by Fröhlich's model and Feynman's solution of it, from the band masses, the Born charges and the vibrations at Γ", "program": "dft", "known_error": "In our tests on six simple semiconductors and halides, the electrons' coupling lay within 20% of the value that follows from measurements in five (listed by Devreese, arXiv:cond-mat/0004497) and was half of it in CuCl (whose measured phonon we took from memory), and holes, edges of d or f bands and compounds of Pb, Bi or Po weren't tested."}, "notes": ["Masses are in electron masses, at the polar phonons' energy from each band edge, and α is the Fröhlich coupling. The model leaves out short-range forces, which can trap a carrier whatever its α.", "Here k is in the reciprocal vectors of the cell that is given.", "The remaining notes are on the crystal's structure and ground state.", "The gap in r²SCAN is typically 20 to 30% too narrow, by our tests."], "structure": {"cell": {"a": 5.456, "c": 9.988}, "sites": [["Zn", "4d", 0, 0.5, 0.25], ["Ge", "2a", 0, 0, 0], ["S", "8i", 0.2445, 0.2445, 0.1179]], "relaxed_in": "r²SCAN", "starting_structure": "a calculated one from the Materials Project"}, "values": {"electron_frohlich_coupling": 0.706, "electron_polaron_binding_meV": 27, "electron_polaron_mass_m_e": 0.38, "hole_frohlich_coupling": 1.47, "hole_polaron_binding_meV": 56, "hole_polaron_mass_m_e": null, "mean_longitudinal_polar_phonon_meV": 37}, "ground_state": {"method": "r²SCAN", "program": "dft", "energy_above_hull_meV_per_atom": 7, "magnetic_order": "none"}, "notes_on_the_results": {"notes": ["ε∞ is 5.45 and ε₀ is 8.34, and 1/ε∞ − 1/ε₀, as a mean over directions, is 0.0636. The longitudinal polar modes that screen most lie between 14 and 51 meV. One mean stands for them only roughly.", "Electrons, at Γ: the conductivity mass is 0.33, and α uses ⟨√m⟩² = 0.32. Summed over the polar modes, α is 0.71, and with a mean phonon of 37 meV the length √(ħ/2mω) is 17.8 Å. The polaron is bound by 26.6 meV, and its mass is 0.38. Another valley at the zone-boundary point k = (0, 0, 1), 0.07 eV further from the gap, is left out.", "Holes, at Γ: the conductivity mass is 1.1, and α uses ⟨√m⟩² = 1.4. Summed over the polar modes, α is 1.47, and with a mean phonon of 37 meV the length √(ħ/2mω) is 8.5 Å. The polaron is bound by 55.9 meV, and its mass is 1.6. With the band's anisotropy, the coupling adds to the polaron's mass, to first order, as α = 2.01 would in a round band. By direction and band, the masses run from about 0.34 to 6.5 or more, so one mass stands for them only roughly. The conductivity mass and the polaron's mass are unsure, since they depend on how the band is interpolated and averaged between the calculated directions. The band is no ellipsoid, and by a rough estimate its warping could change the polaron's mass by a tenth to a fifth. So the polaron's mass counts as no value. Another valley at the zone-boundary point k = (0.5, 0.5, 0), 0.05 eV further from the gap, is left out.", "Each band within 0.12 eV of an edge is calculated out to 0.4 Å⁻¹ from it, and interpolated smoothly between the calculated directions. The conductivity mass is from the carriers' mean squared speed in those bands, by Boltzmann's weights. Their kT is set to two fifths of the phonons' energy, so that a parabolic band's current would be carried at that energy.", "For the coupling and the range of masses, a band is taken as a parabola in each direction, which understates α and the polaron's mass where it flattens further out. Where it doesn't reach the phonons' energy, the parabola is fitted where it comes nearest to that, and is rough. In the coupling, a split-off band counts by its Boltzmann factor at 300 K, or is left out if it's over 0.04 eV away and flat in some direction. A polaron's mass is the conductivity mass times the factor that Feynman's whole solution gives for the ellipsoid that best fits its band."]}, "run_times": {"this_property": ["r²SCAN DFPT Γ-point phonons, permittivity and Born charges with their ground state (7 atoms, 5×5×5 k-mesh, further k-points of its own for the field's response): 72 s on 4 vCPUs (Intel Xeon Platinum 8259CL).", "r²SCAN single point with band energies, 7 runs (7 atoms, 75 k-points): from 3 s (bands at 7 k-points) to 11 s (bands at 49 k-points) on 4 vCPUs, summing to 39 s.", "r²SCAN single point with band energies (7 atoms, 75 k-points, bands at 169 k-points): 19 s on 4 vCPUs (Intel Xeon).", "Together these used 8.7 vCPU-minutes."]}}